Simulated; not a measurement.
{"stack_from_the_bottom_up": "Ru(0001) | Mo(110), with about 50% of the two first planes' atoms exchanged", "subject": "The electrical resistance and the adhesion of a join of two conductors whose first planes are mixed, as at the floor of a via in a chip's wiring.", "series": ["Joins of Ru(0001) and Mo(110) (what changes is the share of the two first planes' atoms that have changed places)"], "method": {"structure": "Plane-wave PAW r²SCAN in our DFT code, at 0 K, with a smooth cutoff centred on 450 eV and no spin–orbit coupling. The slab has 145 atoms and 97 Å², with vacuum beyond it and a dipole correction. Its crystals share one plane lattice, at which each bulk was relaxed along the normal. Each lead's outer planes keep that bulk's spacing, and the upper ones move as one block. The rest was relaxed with 10 k-points in the plane and 0.2 eV of Gaussian smearing, without spin.", "search": "The learned potentials PET-MAD-XS and PET-MAD proposed forms, in 360 relaxations and short anneals. Those varied each crystal's translation and twin, and the number of each lead's atoms at its face (by whole formula units), which come from or go to its bulk. 2 of 2 independent searches ended within 0.01 J/m² of PET-MAD's lowest. r²SCAN relaxed 4 forms, and in the lowest 7 pairs of atoms were exchanged at random between the two first planes, of 15 and 14 atoms. That was done three times, and the lowest after relaxation is given. The mixing is imposed, and needn't be stable. The faces, their orientation and the repeat were chosen.", "resistance": "Landauer transmission at zero bias between two semi-infinite perfect crystals, from plane-wave PAW DFT in our DFT code, in r²SCAN, PBEsol and LAK (the meta-GGA of Lebeda, Aschebrock and Kümmel), all on one structure. The junction's potential comes from a slab of 290 atoms, with about 15 Å or more of each crystal, k-points that span 38 Å or more, a Gaussian smearing of 0.1 eV and no search for lower electronic states. Each crystal's potential comes from a bulk run of its own. The plane waves fade out smoothly around 450 eV in r²SCAN, 360 eV in PBEsol and 570 eV in LAK. The conductance per area, G, is averaged over the electrons' energies at 300 K, with the atoms at rest, and is summed over 50 inequivalent k-points in r²SCAN, on a fixed mesh of 12×8. With G₁ and G₂ the perfect crystals' ballistic conductances, the specific resistance is 1/G − (1/G₁ + 1/G₂)/2, a formula that takes the arriving electrons' directions to be randomised. 1 fΩ m² is 10⁻¹⁵ Ω m².", "adhesion": "The work of adhesion parts two materials. A bare lead is left with a perfect, pure face, for which any atoms come from or go to its bulk. So it includes the energy of unmixing. Each half keeps the stack's plane lattice, and was shaken and relaxed by r²SCAN, with no search for reconstructions. The energies are single points with 18 k-points and 0.15 eV of smearing, extrapolated to none, each with a search for lower electronic states, which tries other magnetic orders in r²SCAN only. PBEsol and RPBE use r²SCAN's structures, scaled evenly to their own mean volume of the two leads."}, "checks_and_errors": {"resistance": "This method missed its lab check. On sharp joins of 27 pairs of elemental metals, the main method differed from the resistances measured in cold, mostly sputtered multilayers by a factor of 1.8 on average, with 16 too high, and several off by over threefold. A magnet counted by a quarter of the sum of its two spins' resistances. Without the 4 pairs that mix most in those samples the mean factor was 1.6. Where two pairs' measurements differ by over 75%, it ordered them rightly 83% of the time. Through a layer of h-BN it was many orders of magnitude under the one measurement, whose transferred sheet may not have been in clean contact. We found no usable measurement for a conducting liner, a residue or a compound's join. As a second code, SIESTA with TBtrans repeated 88 of our smaller junctions in PBEsol, on the same structures and by the same formula. Of those, 53 had a liner or residue, and 81 were drawn at random. It gave no result on 2 more. It hadn't finished 2 more. Our DFT code's whole resistance differed from SIESTA's by a median 1.9%, and by at most 17%.", "adhesion": "Works of adhesion missed our lab check, on 12 similar pairs, nearly all with Cu. Clean cells at 0 K differed from the measurements, most of which were made hot, by 99% of their size on average (10 too high).", "our_tests_of_these_stacks": "In 12 stacks, longer leads with refined k-points moved the resistance by under 4%, but by 9% through graphene. In eight, denser k-points moved the work by under 1%. The other samples show how much the arrangement matters.", "limits": "Each arrangement is one small periodic patch. A small repeat has no widely spaced misfit dislocations, and fixes the crystals' orientation and strain."}, "layers_in_r²SCAN": {"lower Ru": {"crystal": "hcp", "surface_cells": 15, "principal_strains_in_the_plane_percent": [1.4, 0.3], "strain_along_the_normal_percent": -0.5}, "upper Mo": {"crystal": "bcc", "surface_cells": 14, "principal_strains_in_the_plane_percent": [-0.3, -1.3], "strain_along_the_normal_percent": 0.8, "least_angle_between_its_closest_rows_and_those_of_the_crystal_below_deg": 11}, "atoms_added_to_the_lower_and_the_upper_lead's_perfect_face": [0, 0]}, "resistance": {"by_method": {"r²SCAN": {"specific_resistance_fOhm_m2": 0.912, "conductance_per_fOhm_m2": 0.6112, "perfect_crystal's_ballistic_conductance_per_fOhm_m2": {"lower Ru": 1.67, "upper Mo": 1.18}, "percent_of_channels_reflected": {"lower Ru": 63.3, "upper Mo": 48.2}, "percent_that_must_reflect_for_want_of_a_channel_at_the_same_wavevector_of_this_cell": {"lower Ru": 29.0, "upper Mo": 0.0}, "change_in_the_resistance_on_every_other_k_point_percent": 0.2}, "PBEsol": {"specific_resistance_fOhm_m2": 0.879, "conductance_per_fOhm_m2": 0.6286, "perfect_crystal's_ballistic_conductance_per_fOhm_m2": {"lower Ru": 1.66, "upper Mo": 1.22}, "percent_of_channels_reflected": {"lower Ru": 62.0, "upper Mo": 48.5}, "percent_that_must_reflect_for_want_of_a_channel_at_the_same_wavevector_of_this_cell": {"lower Ru": 26.0, "upper Mo": 0.0}, "change_in_the_resistance_on_every_other_k_point_percent": 0.4}, "LAK": {"specific_resistance_fOhm_m2": 0.959, "conductance_per_fOhm_m2": 0.5895, "perfect_crystal's_ballistic_conductance_per_fOhm_m2": {"lower Ru": 1.68, "upper Mo": 1.14}, "percent_of_channels_reflected": {"lower Ru": 64.9, "upper Mo": 48.2}, "percent_that_must_reflect_for_want_of_a_channel_at_the_same_wavevector_of_this_cell": {"lower Ru": 32.0, "upper Mo": 0.0}, "change_in_the_resistance_on_every_other_k_point_percent": 0.3}}, "range_across_methods_as_percent_of_their_mean": 8.7, "what_it_adds_to_a_via_of_10_by_10_nm_in_r²SCAN_ohm": 9.12, "specific_resistance_if_the_join_scattered_every_electron_at_random_from_r²SCAN's_leads_fOhm_m2": 0.724}, "adhesion": {"lower Ru | upper Mo": {"work_of_adhesion_J_m2": {"r²SCAN": 4.91, "PBEsol": 5.15, "RPBE": 4.17}, "work_functions_of_the_parted_faces_in_r²SCAN_eV": {"lower half": 4.92, "upper half": 4.58}}}, "other_samples": [{"r²SCAN_energy_over_the_given_form_J_m2": 0.046, "r²SCAN_specific_resistance_fOhm_m2": 0.887}, {"r²SCAN_energy_over_the_given_form_J_m2": 0.116, "r²SCAN_specific_resistance_fOhm_m2": 0.881}], "with_copper_for_comparison": {"Cu(111) | Ru(0001)": {"specific_resistance_fOhm_m2": {"r²SCAN": 1.05, "PBEsol": 1.06, "LAK": 1.04}, "work_of_adhesion_J_m2": {"r²SCAN": 3.33, "PBEsol": 3.56, "RPBE": 2.57}}, "Cu(111) | Mo(110)": {"specific_resistance_fOhm_m2": {"r²SCAN": 1.46, "PBEsol": 1.39, "LAK": 1.53}, "work_of_adhesion_J_m2": {"r²SCAN": 3.58, "PBEsol": 3.82, "RPBE": 2.85}}}, "bonds_and_charges_in_r²SCAN": {"lower Ru | upper Mo": {"pairs_of_the_two_materials": {"Ru-Mo": {"shortest_A": 2.38, "within_3.48_A": {"per_nm2": 130.4, "mean_A": 2.8}}}, "atoms_at_the_interface": {"lower Ru": {"Ru": {"atoms": 15, "mean_bader_charge_e": -0.48}}, "upper Mo": {"Mo": {"atoms": 14, "mean_bader_charge_e": 0.49}}}}, "the leads' deeper relaxed planes": {"lower Ru": {"Ru": {"atoms": 30, "mean_bader_charge_e": -0.05}}, "upper Mo": {"Mo": {"atoms": 28, "mean_bader_charge_e": 0.08}}}, "net_bader_charge_e_per_nm2": {"lower Ru": -9.1, "upper Mo": 9.1}}, "structure": {"about": "The relaxed slab. Its first 30 atoms and its next 28 are perfect crystal, which the lower and the upper lead continue.", "cell_A": [[8.1493, 0.0, 0.0], [1.434, 11.8575, 0.0], [0.0, 0.0, 33.0]], "atoms_A": [["Ru", -0.001, 0.001, 8.621], ["Ru", 6.805, 2.373, 8.621], ["Ru", 5.462, 4.744, 8.621], ["Ru", 4.119, 7.116, 8.621], ["Ru", 2.776, 9.487, 8.621], ["Ru", 2.715, 0.001, 8.621], ["Ru", 1.372, 2.373, 8.621], ["Ru", 8.178, 4.744, 8.621], ["Ru", 6.835, 7.116, 8.621], ["Ru", 5.492, 9.487, 8.621], ["Ru", 5.432, 0.001, 8.621], ["Ru", 4.089, 2.373, 8.621], ["Ru", 2.746, 4.744, 8.621], ["Ru", 1.403, 7.116, 8.621], ["Ru", 8.209, 9.487, 8.621], ["Ru", 2.788, 11.066, 6.5], ["Ru", 8.161, 1.58, 6.5], ["Ru", 6.818, 3.951, 6.5], ["Ru", 5.474, 6.323, 6.5], ["Ru", 4.131, 8.694, 6.5], ["Ru", 5.505, 11.066, 6.5], ["Ru", 2.728, 1.58, 6.5], ["Ru", 1.385, 3.951, 6.5], ["Ru", 8.191, 6.323, 6.5], ["Ru", 6.848, 8.694, 6.5], ["Ru", 8.221, 11.066, 6.5], ["Ru", 5.444, 1.58, 6.5], ["Ru", 4.101, 3.951, 6.5], ["Ru", 2.758, 6.323, 6.5], ["Ru", 1.415, 8.694, 6.5], ["Mo", 4.077, 1.911, 24.012], ["Mo", 4.622, 11.228, 24.012], ["Mo", 3.732, 8.687, 24.012], ["Mo", 2.843, 6.146, 24.012], ["Mo", 1.953, 3.605, 24.012], ["Mo", 1.064, 1.064, 24.012], ["Mo", 1.609, 10.381, 24.012], ["Mo", 8.869, 7.84, 24.012], ["Mo", 7.979, 5.299, 24.012], ["Mo", 7.09, 2.758, 24.012], ["Mo", 6.2, 0.217, 24.012], ["Mo", 6.745, 9.534, 24.012], ["Mo", 5.856, 6.993, 24.012], ["Mo", 4.966, 4.452, 24.012], ["Mo", 5.583, 2.334, 26.258], ["Mo", 6.128, 11.651, 26.258], ["Mo", 5.239, 9.11, 26.258], ["Mo", 4.349, 6.569, 26.258], ["Mo", 3.46, 4.028, 26.258], ["Mo", 2.57, 1.488, 26.258], ["Mo", 3.115, 10.804, 26.258], ["Mo", 2.226, 8.263, 26.258], ["Mo", 1.336, 5.722, 26.258], ["Mo", 0.447, 3.181, 26.258], ["Mo", 7.707, 0.641, 26.258], ["Mo", 8.252, 9.957, 26.258], ["Mo", 7.362, 7.416, 26.258], ["Mo", 6.473, 4.875, 26.258], ["Ru", 2.228, 8.095, 17.369], ["Ru", 8.207, 1.602, 15.018], ["Ru", 7.35, 7.393, 17.4], ["Ru", 8.456, 3.15, 17.372], ["Ru", 5.68, 2.498, 17.41], ["Ru", 5.39, 11.044, 15.023], ["Ru", 2.77, 1.597, 14.815], ["Ru", 8.512, 9.938, 17.2], ["Ru", 8.218, 6.28, 15.056], ["Ru", 6.868, 8.701, 15.101], ["Ru", 6.154, 11.674, 17.475], ["Ru", 3.264, 10.777, 17.433], ["Ru", 4.264, 3.902, 15.019], ["Ru", 2.735, 6.323, 15.122], ["Ru", 1.375, 8.668, 15.007], ["Ru", 8.123, 0.011, 12.844], ["Ru", 6.806, 2.355, 12.894], ["Ru", 5.485, 4.748, 12.865], ["Ru", 4.112, 7.126, 12.891], ["Ru", 2.74, 9.49, 12.89], ["Ru", 4.122, 11.815, 12.844], ["Ru", 1.357, 2.389, 12.826], ["Ru", 8.206, 4.763, 12.886], ["Ru", 6.846, 7.142, 12.861], ["Ru", 5.47, 9.484, 12.925], ["Ru", 5.379, -0.005, 12.837], ["Ru", 4.128, 2.41, 12.819], ["Ru", 2.791, 4.76, 12.909], ["Ru", 1.402, 7.108, 12.913], ["Ru", 8.18, 9.479, 12.849], ["Ru", 2.773, 11.054, 10.737], ["Ru", 8.159, 1.589, 10.698], ["Ru", 6.832, 3.95, 10.743], ["Ru", 5.484, 6.335, 10.742], ["Ru", 4.132, 8.702, 10.756], ["Ru", 5.484, 11.039, 10.711], ["Ru", 2.733, 1.585, 10.724], ["Ru", 1.402, 3.962, 10.755], ["Ru", 8.197, 6.319, 10.726], ["Ru", 6.83, 8.695, 10.73], ["Ru", 8.21, 11.061, 10.727], ["Ru", 5.455, 1.581, 10.736], ["Ru", 4.108, 3.964, 10.712], ["Ru", 2.749, 6.324, 10.743], ["Ru", 1.412, 8.686, 10.722], ["Mo", 7.499, 0.57, 17.251], ["Mo", 1.524, 3.892, 15.032], ["Mo", 6.935, 3.841, 15.015], ["Mo", 6.383, 4.988, 17.265], ["Mo", 4.038, 8.716, 15.072], ["Mo", 8.108, 11.039, 14.926], ["Mo", 5.417, 9.143, 17.227], ["Mo", 4.31, 6.55, 17.309], ["Mo", 3.29, 4.045, 17.334], ["Mo", 2.5, 1.426, 17.175], ["Mo", 5.361, 1.507, 15.125], ["Mo", 2.725, 11.129, 15.0], ["Mo", 1.248, 5.702, 17.311], ["Mo", 5.537, 6.389, 14.957], ["Mo", 1.053, 1.044, 19.477], ["Mo", 1.627, 10.363, 19.51], ["Mo", 8.865, 7.85, 19.518], ["Mo", 7.959, 5.283, 19.547], ["Mo", 7.077, 2.752, 19.575], ["Mo", 6.236, 0.225, 19.544], ["Mo", 6.775, 9.558, 19.477], ["Mo", 5.838, 7.026, 19.534], ["Mo", 4.933, 4.458, 19.539], ["Mo", 4.053, 1.892, 19.483], ["Mo", 4.652, 11.227, 19.568], ["Mo", 3.76, 8.7, 19.511], ["Mo", 2.824, 6.144, 19.549], ["Mo", 1.928, 3.579, 19.523], ["Mo", 2.566, 1.486, 21.767], ["Mo", 3.12, 10.804, 21.77], ["Mo", 2.231, 8.275, 21.767], ["Mo", 1.327, 5.728, 21.758], ["Mo", 0.446, 3.175, 21.772], ["Mo", 7.723, 0.632, 21.767], ["Mo", 8.256, 9.952, 21.764], ["Mo", 7.353, 7.422, 21.756], ["Mo", 6.46, 4.878, 21.769], ["Mo", 5.574, 2.331, 21.769], ["Mo", 6.143, 11.651, 21.761], ["Mo", 5.246, 9.111, 21.779], ["Mo", 4.336, 6.574, 21.773], ["Mo", 3.453, 4.019, 21.766]]}, "run_times": ["r²SCAN relaxation of a bulk crystal, in our DFT code, 2 runs (1 to 2 atoms): 4 to 7 s each on 8 vCPUs (AMD EPYC).", "r²SCAN relaxation of the bulk crystals on their common plane lattice, in our DFT code (2 atoms): 61 s on 8 vCPUs (AMD EPYC).", "search for the stack's forms with the learned potentials PET-MAD-XS and PET-MAD, 2 runs (145 atoms): 525 to 641 s each on 16 vCPUs (AMD EPYC, Intel Xeon).", "r²SCAN relaxation of the stack, in our DFT code, 4 runs (144 to 145 atoms): 314 to 423 s each on 32 vCPUs (AMD EPYC).", "r²SCAN single point of a strained bulk crystal, in our DFT code, 2 runs (1 to 2 atoms): 52 to 71 s each on 8 vCPUs (AMD EPYC).", "r²SCAN relaxation of the stack, in our DFT code, 3 runs (145 atoms): 26 to 79 s each on one H200.", "r²SCAN single point, in our DFT code, 3 runs (145 atoms): 80 to 93 s each on one H200.", "r²SCAN relaxation of one of the parted halves, in our DFT code (75 atoms): 82 s on 16 vCPUs (AMD EPYC).", "r²SCAN single point, in our DFT code, 2 runs (70 to 75 atoms): 682 to 1,774 s each on 16 vCPUs (AMD EPYC).", "PBEsol relaxation of a bulk crystal, in our DFT code, 2 runs (1 to 2 atoms): 6 to 10 s each on 8 vCPUs (AMD EPYC).", "PBEsol single point, in our DFT code, 3 runs (70 to 145 atoms): 19 to 41 s each on one H200.", "RPBE relaxation of a bulk crystal, in our DFT code, 2 runs (1 to 2 atoms): 6 to 7 s each on 8 vCPUs (AMD EPYC).", "RPBE single point, in our DFT code, 3 runs (70 to 145 atoms): 20 to 42 s each on one H200.", "r²SCAN relaxation of one of the parted halves, in our DFT code (70 atoms): 12 s on one H200.", "r²SCAN transmission in our DFT code, 3 runs (290 atoms): 163 to 166 s each on one H200.", "PBEsol transmission in our DFT code (290 atoms): 146 s on one H200.", "LAK transmission in our DFT code (290 atoms): 214 s on one H200."]}